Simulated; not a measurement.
{"formula": "KCu2InCl6", "space_group": "R-3", "property": "band gap", "method": {"name": "HSE06, without phonons or spin–orbit coupling, but for the values that name the coupling", "program": "dft", "known_error": "In our tests on 80 compounds of Cu or Ag, HSE06 missed the measured gap by 0.35 eV on average, and was usually too narrow."}, "notes": ["Coordinates of k are in the reciprocal axes of the conventional cell.", "The remaining notes are on the crystal's structure and ground state.", "r²SCAN binds monovalent Cu in halides too weakly against divalent Cu and the metal, by 0.3 to 0.5 eV for each Cu atom in our tests against measurement. So it makes the real CuCl, CuBr and CuI unstable, and halides with less Cu too stable."], "structure": {"cell": {"a": 6.711, "c": 19.661}, "sites": [["K", "3a", 0, 0, 0], ["Cu", "6c", 0, 0, 0.2312], ["In", "3b", 0, 0, 0.5], ["Cl", "18f", 0.0129, 0.3698, 0.0925]], "relaxed_in": "r²SCAN+rVV10", "starting_structure": "a calculated one from the Alexandria database"}, "values": {"band_gap_eV": 2.93, "gap_type": "indirect, but nearly direct", "valence_top_at": "zone-boundary point k = (0, 0, 1.5)", "conduction_bottom_at": "Γ", "least_direct_gap_eV": 2.95, "least_direct_gap_at": "Γ", "band_gap_with_spin_orbit_eV": 2.85}, "ground_state": {"method": "r²SCAN+rVV10", "program": "dft", "energy_above_hull_meV_per_atom": 49, "band_gap_eV": 1.62, "magnetic_order": "none"}, "notes_on_the_results": {"notes": ["The gap with spin–orbit coupling is HSE06's, less the 0.08 eV that the coupling takes from the gap in r²SCAN on this structure."]}, "run_times": {"this_property": ["HSE06 single point with band energies (10 atoms, 50 k-points, bands at 2 k-points): 56 s on 16 vCPUs (Intel Xeon).", "r²SCAN single point, 2 runs (10 atoms): 5 s (50 k-points) and 14 s (196 k-points) on 4 vCPUs (Intel Xeon).", "r²SCAN single point with band energies, 2 runs (10 atoms, 50 k-points): 7 s (bands at 6 k-points) and 9 s (bands at 40 k-points) on 4 vCPUs (Intel Xeon).", "r²SCAN+SOC single point with band energies (10 atoms, 50 k-points, with a search for the band edges over many further k-points): 5 s on 16 vCPUs (AMD EPYC).", "Together these used 19 vCPU-minutes.", "Of these, the runs added for a study of the band edges with spin–orbit coupling (methods run: r²SCAN, r²SCAN+SOC) used 3.7 vCPU-minutes.", "A calculation may also rest on runs that weren't added for it."]}}